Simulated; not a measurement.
{"formula": "ZnSb", "space_group": "Pbca", "property": "elastic stiffness", "method": {"name": "r²SCAN, from the stresses under strains of about 1% with the atoms relaxed, at 0 K", "program": "dft", "known_error": "In our tests of r²SCAN on semiconductors and insulators without moments, the bulk modulus was typically 6% from the measured one (167 crystals), and the shear modulus 4%, mostly too high (57)."}, "notes": ["The constants are the independent ones, in Voigt's notation, with x along a and y in the plane of a and b.", "The first three moduli are a polycrystal's, as Hill's means of Reuss's and Voigt's bounds, and they give the sound speeds and the Debye temperature. The hydrostatic bulk modulus is a single crystal's, in the limit of zero pressure. The minimum conductivity is Cahill's estimate of what vibrations alone would carry in the same solid fully disordered, at high temperature, and isn't the crystal's.", "An elastically stable crystal can still have unstable vibrations.", "The values leave out spin–orbit coupling."], "caution": "The crystal's structure or ground state is in some doubt; see the notes after the results.", "structure": {"cell": {"a": 6.218, "b": 7.732, "c": 8.136}, "sites": [["Zn", "8c", 0.0366, 0.1041, 0.1267], ["Sb", "8c", 0.1416, 0.5832, 0.8913]], "relaxed_in": "r²SCAN", "starting_structure": "a measured one from the Crystallography Open Database"}, "values": {"bulk_modulus_GPa": 55.4, "shear_modulus_GPa": 35.1, "young_modulus_GPa": 87.0, "poisson_ratio": 0.24, "elastically_stable": true, "elastic_constants_GPa": {"C11": 99.6, "C12": 32.8, "C13": 32.7, "C22": 112, "C23": 28.4, "C33": 100, "C44": 23.1, "C55": 47.4, "C66": 37.6}, "density_g_per_cm3": 6.36, "hydrostatic_bulk_modulus_GPa": 55.4, "bulk_modulus_bounds_GPa": [55.4, 55.4], "shear_modulus_bounds_GPa": [34.2, 36.1], "universal_anisotropy_index": 0.29, "bulk_over_shear_modulus": 1.58, "young_moduli_along_x_y_z_GPa": [83.6, 97.3, 86.5], "linear_compressibilities_along_x_y_z_per_TPa": [6.11, 5.53, 6.41], "longitudinal_sound_speed_km_per_s": 4.01, "transverse_sound_speed_km_per_s": 2.35, "mean_sound_speed_km_per_s": 2.61, "debye_temperature_K": 267, "minimum_lattice_thermal_conductivity_W_per_m_K": 0.58}, "measured": ["The measured bulk modulus is about 54.8 GPa, at 300 K, from ultrasonic elastic constants (assessed by Jund et al., arXiv:1207.1670, 2012).", "The measured isotropic shear modulus is 32.2 GPa, at 300 K, from ultrasonic elastic constants (assessed by Jund et al., arXiv:1207.1670, 2012).", "The measured isotropic Young's modulus is 80.6 GPa, at 300 K, from ultrasonic elastic constants (assessed by Jund et al., arXiv:1207.1670, 2012).", "The measured isotropic Poisson's ratio is 0.253, at 300 K, from ultrasonic elastic constants (assessed by Jund et al., arXiv:1207.1670, 2012).", "The measured longitudinal speed of sound is 3.91 km/s, at room temperature, from ultrasonic elastic constants (assessed by Jund et al., arXiv:1207.1670, 2012).", "The measured transverse speed of sound is 2.25 km/s, at room temperature, from ultrasonic elastic constants (assessed by Jund et al., arXiv:1207.1670, 2012).", "The measured Debye temperature is 248 K, from heat capacity below 3 K, on a single crystal (Fischer et al., arXiv:1502.05901, 2015).", "The measured elastic constants include C₁₁ = 92.4 GPa, C₁₂ = 32.9 GPa, C₁₃ = 38.4 GPa, C₃₃ = 93.6 GPa, C₄₄ = 21.6 GPa and C₆₆ = 36 GPa, at 300 K, by resonant ultrasound spectroscopy (quoted by Jund et al., arXiv:1207.1670, 2012). In this crystal's measurements the axes have been renamed where needed, so that they should be the calculated cell's. The papers may name them otherwise.", "Crystals usually soften as they warm, so a modulus that is measured at room temperature tends to lie below the true one at 0 K.", "Measured: Debye temperature 225 K (orthorhombic, 80 K).", "Measured: Poisson's ratio 0.253 (single crystal, 300 K, Hill average of ultrasonic elastic constants).", "Measured: Young's modulus 80.6 GPa (single crystal, 300 K, Hill average of ultrasonic elastic constants).", "Measured: bulk modulus 54.75 GPa (single crystal, 300 K, Hill average of ultrasonic elastic constants).", "Measured: density 6.33 g/cm³ (orthorhombic, 298 K).", "Measured: density 6.38 g/cm³.", "Measured: longitudinal speed of sound 4.088 km/s (polycrystal, 295 K, ultrasonic pulse-echo).", "Measured: mean speed of sound 2.462 km/s (polycrystal, 295 K, Debye average of ultrasonic speeds).", "Measured: shear modulus 32.16 GPa (single crystal, 300 K, Hill average of ultrasonic elastic constants).", "Measured: transverse speed of sound 2.245 km/s (300 K, Hill average of the ultrasonic elastic constants of Balazyuk et al.).", "Measured: transverse speed of sound 2.206 km/s (polycrystal, 295 K, ultrasonic pulse-echo)."], "ground_state": {"method": "r²SCAN", "program": "dft", "energy_above_hull_meV_per_atom": 1, "magnetic_order": "none"}, "notes_on_the_results": {"notes": ["The remaining notes are on the crystal's structure and ground state.", "In r²SCAN, a gap as narrow as this crystal's is often half the real one, or less."]}, "run_times": {"this_property": ["r²SCAN relaxation in a fixed cell for the elastic constants, 7 runs (16 atoms, 160 k-points): from 22 s (3 steps) to 50 s (5 steps) on 16 vCPUs (AMD EPYC), summing to 4.5 min."]}}